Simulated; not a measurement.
{"property": "migration barrier of a dopant or an impurity", "host": "Rh", "host_structure": "fcc", "guest": "Zn", "defect": "Zn on a site of Rh, paired with a vacancy of Rh", "definition": "The highest point of the lowest path that was found on which the guest can travel without end in at least one direction, counted from the defect's lowest form (a form is a relaxed local minimum). As for diffusion in equilibrium, the path needn't pass through that form, though a guest that starts there has to get out of it first. Only paths on which the vacancy stays within 3.9 Å of the guest's site count, so the path has any way that the vacancy needs round the guest as well as their exchange. It leaves out the energy to form the vacancy.", "method": "Plane-wave PAW DFT in our DFT code, on the host's r²SCAN lattice, with the supercell fixed and all atoms free. Forms were relaxed from many starts and joined by climbing-image elastic bands, in r²SCAN at 420 eV, in 108 sites with 2×2×2 k-points. In all it took 7 relaxations and 8 bands in r²SCAN. r²SCAN's barrier is from single points on the deciding structures, at 520 eV with 4×4×4 k-points. It has no spin polarisation. There is no zero-point, thermal, spin–orbit or added dispersion term.", "known_errors": "r²SCAN missed 10 measured activation energies of solutes in Cu and Al by 0.23 eV on average (at worst 0.56 too low). No other host was checked. The search can miss a lower form or path. A second one, with other random starts and twice the effort, moved 3 of 97 barriers by over 0.1 eV. VASP, on the same structures, came within 0.02 eV of 18 r²SCAN barriers of closed-shell defects in hosts with a gap, on average, and 0.11 at worst.", "migration_barrier_eV": {"r2SCAN": 1.67}, "r2SCAN_barrier_is_for_travel": "in all three dimensions", "highest_hop_in_which_the_guest_moves": {"top_over_the_lowest_form_eV": {"r2SCAN": 0.71}, "top_over_its_own_lower_end_in_r2SCAN_as_relaxed_eV": 0.68}, "diffusion_by_thermal_vacancies": {"about": "The activation energy is the formation energy, less the binding (positive if they attract), plus the migration barrier, all in r²SCAN.", "r2SCAN_vacancy_formation_eV": 1.81, "r2SCAN_binding_of_the_lowest_pair_eV": 0.01, "r2SCAN_activation_energy_eV": 3.48}, "directions": {"about": "These are r²SCAN's as relaxed, and those by extent count from form A. Directions and planes are in the conventional cell, and stand for their equivalents, which together may span more dimensions than one path does. All but the lowest had a lighter search, and so are upper bounds.", "r2SCAN_barriers_by_extent_of_travel_eV": {"in all three dimensions": 1.59}}, "path": {"about": "Structures and energies here are r²SCAN's as relaxed, before the final single points, and energies count from form A. A letter stands for all of a form's copies by symmetry, and a hop may be taken either way. Up to five of the lowest forms are listed, with those on the path. Other atoms than those named may lie well off their sites.", "forms": {"A": {"r2SCAN_energy_eV": 0.0, "is": "Zn on a site of Rh, with a site of Rh empty 2.7 Å from its own. Nearest to the guest are 11 Rh at 2.64 to 2.77 Å."}, "B": {"r2SCAN_energy_eV": 0.11, "is": "Zn on a site of Rh, with a site of Rh empty 3.8 Å from its own. Nearest to the guest are 12 Rh at 2.68 to 2.70 Å."}}, "hops": [{"hop": 1, "between": ["A", "A"], "largest_moves": "Rh by 2.6 Å", "r2SCAN_energies_along_it_eV": [0.0, 0.35, 1.23, 1.59, 1.35, 0.78, 0.24, 0.0], "is_the_highest": true}, {"hop": 2, "between": ["A", "A"], "largest_moves": "Zn by 2.5 Å", "r2SCAN_energies_along_it_eV": [0.0, 0.19, 0.55, 0.68, 0.54, 0.19, 0.0]}], "a_sequence_of_hops_that_repeats": [1, 2], "at_the_highest_saddle": "Nearest to the guest are 11 Rh at 2.45 to 2.83 Å."}, "r2SCAN_as_relaxed_by_sites_in_the_supercell_eV": {"108": 1.59}, "structures": {"about": "The cells are the host's r²SCAN ones. The atoms are those within 4.5 Å of the guest, in Å from it, as r²SCAN relaxed them. The saddle needn't lie beside the lowest form.", "space_group": "Fm-3m (225)", "conventional_cell_ang": [[3.8, 0.0, 0.0], [0.0, 3.8, 0.0], [0.0, 0.0, 3.8]], "supercell_ang": [[0.0, 0.0, 11.4], [11.4, 0.0, 0.0], [0.0, 11.4, 0.0]], "lowest_form": ["Zn 0.00 0.00 0.00", "Rh 1.84 -0.04 1.89", "Rh -0.04 1.84 1.90", "Rh -0.04 1.84 -1.90", "Rh 1.84 -0.04 -1.90", "Rh 1.84 -1.94 0.00", "Rh -1.94 1.84 0.00", "Rh -0.06 -1.96 1.89", "Rh -1.96 -0.06 1.89", "Rh -0.06 -1.96 -1.90", "Rh -1.96 -0.06 -1.90", "Rh -1.96 -1.96 0.00", "Rh 3.69 -0.03 0.00", "Rh -0.03 3.69 0.00", "Rh -0.06 -0.06 3.78", "Rh -0.06 -0.06 -3.79", "Rh -0.06 -3.85 0.00", "Rh -3.85 -0.06 0.00"], "highest_saddle": ["Zn 0.00 0.00 0.00", "Rh 2.02 0.98 0.98", "Rh -1.76 0.06 -1.87", "Rh -1.76 -1.87 0.06", "Rh 0.17 -1.85 -1.85", "Rh -1.74 1.98 0.05", "Rh -1.74 0.05 1.98", "Rh 0.19 1.97 -1.81", "Rh 0.19 -1.81 1.97", "Rh 2.07 0.11 -1.75", "Rh 2.07 -1.75 0.11", "Rh 0.05 2.00 2.00", "Rh -3.62 0.06 0.06", "Rh 0.19 0.06 -3.72", "Rh 0.19 -3.72 0.06", "Rh 0.19 3.83 0.06", "Rh 0.19 0.06 3.83", "Rh 4.09 0.02 0.02", "Rh -3.62 -1.85 -1.85"]}, "warnings_in_any_run_including_those_set_aside": {"cutoff_below_recommended": "The cutoff of 420 eV is below the recommended 500 eV."}, "run_times": ["a stretch of the search, which is many r²SCAN relaxations and elastic bands, in our DFT code (107 atoms): 6,572 s on 16 vCPUs (AMD EPYC).", "r²SCAN single point, at the higher cutoff and on the finer mesh, in our DFT code, 4 runs (107 atoms): 320 to 401 s each on 16 vCPUs (AMD EPYC).", "r²SCAN relaxation and single point of a cell without the pair, in our DFT code, 3 runs (107 to 108 atoms): 442 to 477 s each on 16 vCPUs (AMD EPYC)."]}